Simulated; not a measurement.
{"formula": "AgSbTeO6", "space_group": "P-31c", "property": "effective masses", "method": {"name": "r²SCAN without spin–orbit coupling or phonons, as the bare bands' conductivity masses, averaged over each edge's carriers at 300 K", "program": "The DFT code and BoltzTraP2 26.3.1"}, "notes": ["A carrier's mass is the harmonic mean over directions.", "The distance to the next band is the least at one k-point, among the states within 0.1 eV of the edge.", "Spin–orbit coupling on its heavy atoms can change the masses markedly.", "The remaining notes are on the crystal's structure and ground state.", "r²SCAN puts Cu's and Ag's filled d levels too high, so such a compound's gap is typically 0.8 to 1.5 eV too narrow, and can close."], "caution": "Some of these results are doubtful; see the notes after them.", "values": {"electron_mass_mₑ": 0.35, "electron_masses_by_direction_mₑ": {"in the ab plane": 0.31, "along c": 0.46}, "electron_density_of_states_mass_mₑ": 0.35, "effective_density_of_conduction_states_at_300_K_per_cm3": 5.2e+18, "conduction_bottom_at": "Γ", "distance_to_the_next_conduction_band_eV": 0.98, "hole_mass_mₑ": 1.8, "hole_masses_by_direction_mₑ": {"in the ab plane": 2.2, "along c": 1.4}, "hole_density_of_states_mass_mₑ": 12, "effective_density_of_valence_states_at_300_K_per_cm3": 1e+21, "valence_top_at": "Γ", "distance_to_the_next_valence_band_eV": 0.0}, "structure": {"cell": {"a": 5.25, "c": 10.4}, "sites": [["Ag", "2b", 0, 0, 0], ["Sb", "2c", "1/3", "2/3", 0.25], ["Te", "2d", "2/3", "1/3", 0.25], ["O", "12i", 0.0082, 0.3812, 0.6455]], "relaxed_in": "r²SCAN", "starting_structure": "a calculated one from the Alexandria database"}, "ground_state": {"method": "r²SCAN", "program": "dft", "energy_above_hull_meV_per_atom": 0, "magnetic_order": "none"}, "notes_on_the_results": {"notes": ["Two bands meet at the valence top.", "The gap of these bands, 0.70 eV, is well under HSE06's with spin–orbit coupling, 1.85, so their edges may be other states than the real ones, or have other shapes."], "on_the_method": {"known_error": "These bands' gap is far from HSE06's, which our tests don't cover, and a light band's mass can then be off by a factor of two or more."}}, "run_times": {"this_property": ["r²SCAN single point with band energies, 6 runs (18 atoms, 108 k-points): from 7 s (bands at 35 k-points) to 22 s (bands at 320 k-points) on 16 vCPUs (AMD EPYC), summing to 81 s.", "r²SCAN single point with band energies (18 atoms, 108 k-points, bands at 1 k-point): 10 s on 4 vCPUs (AMD EPYC).", "BoltzTraP2, band interpolation and Boltzmann transport (18 atoms, 5 bands, 530 irreducible k-points): 20 s on 4 vCPUs (Intel Xeon).", "Together these used 24 vCPU-minutes."]}}